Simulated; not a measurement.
{"formula": "ReO3F", "space_group": "P2/c", "property": "lattice thermal conductivity", "of": {"temperature_K": 300}, "method": {"name": "the phonons' Boltzmann equation with three-phonon, four-phonon and isotope scattering, and wave-like tunnelling between branches, on forces from r²SCAN+rVV10", "program": "The DFT code, phono3py 4.13 and FourPhonon 1.3, with our own scripts for the force constants", "known_error": "In our test of r²SCAN+rVV10 near 300 K on 14 crystals of layers or chains, and none of molecules, it was typically a factor of 1.4 from the measured value, and mostly too high."}, "notes": ["The crystal is taken as perfectly ordered, and any mixing of its elements on one kind of site, as in a solid solution, would usually lower the conductivity, and greatly if their masses differ widely.", "The conductivity is a mean over directions, for the perfect lattice as it is at 0 K, whether or not that survives to this temperature.", "The force constants were fitted to the forces in 70 randomly displaced supercells, with Born charges found by perturbation theory with r²SCAN.", "Across weak bonds the value is the least sure: in three layered crystals, other random supercells moved it by 11 to 24%, and the ratio of the best direction to the worst by up to 37%.", "The strongest bonds set the cubic forces' share, which says little of a loosely held atom.", "The carriers' medians are weighted by the heat that each mode carries, and that of the free path needn't be the product of the other two. These medians follow whichever modes still carry the heat, so more scattering can raise them.", "The carriers' speed along a direction is only its part that way, and the figures that name no direction are of the mean.", "Branches are counted from the lowest at each wavevector.", "The phonons' mesh has 245 wavevectors, and a listed mode's share of the heat is that of all its equivalent wavevectors together. The modes nearest Γ also stand for the longer waves that the mesh misses, so their shares, and those of the lowest frequencies, depend on the mesh.", "Tunnelling between branches is in the conductivity, and is left out of the shares of the heat and of the medians.", "An element's sites are numbered in the order in which the structure lists them.", "Wavevectors q are in the reciprocal axes of the conventional cell.", "The values leave out spin–orbit coupling.", "The remaining notes are on the crystal's structure and ground state.", "The gap in r²SCAN+rVV10 is typically 20 to 30% too narrow, by our tests."], "structure": {"cell": {"a": 6.741, "b": 5.906, "c": 10.182, "beta": 90.05}, "sites": [["Re", "2e", 0, 0.0553, 0.25], ["Re", "4g", 0.3344, 0.2834, 0.8644], ["O", "2f", 0.5, 0.5507, 0.25], ["O", "4g", 0.1494, 0.2298, 0.1652], ["O", "4g", 0.1655, 0.032, 0.8908], ["O", "4g", 0.1881, 0.4993, 0.9107], ["O", "4g", 0.485, 0.2412, 0.9937], ["F", "2f", 0.5, 0.9553, 0.25], ["F", "4g", 0.1669, 0.234, 0.6877]], "relaxed_in": "r²SCAN+rVV10", "starting_structure": "a calculated one from the Materials Project"}, "values": {"conductivity_W_per_m_K": 1.7, "conductivity_by_axis_W_per_m_K": {"a": 3.3, "b": 0.93, "c": 0.89}, "isotopically_pure_conductivity_W_per_m_K": 1.7, "conductivity_in_100_nm_grains_W_per_m_K": 1.5, "conductivity_by_axis_within_one_100_nm_grain_W_per_m_K": {"a": 2.9, "b": 0.78, "c": 0.76}, "frequency_below_which_heat_is_carried_in_100_nm_grains_cm-1": {"50%": 42, "90%": 654}, "percent_of_heat_by_the_lowest_three_branches_in_100_nm_grains": 43, "lattice_thermal_diffusivity_mm2_per_s": 0.77, "isochoric_heat_capacity_MJ_per_m3_K": 2.22, "heat_carriers": {"median_free_path_nm": 11, "median_speed_km_per_s": 1.7, "median_lifetime_ps": 8.1, "percent_of_heat_capacity_that_carries_half_the_heat": 2.4}, "heat_carriers_along_the_best_direction": {"median_speed_km_per_s": 1.6, "median_lifetime_ps": 6.3, "percent_of_heat_capacity_that_carries_half_the_heat": 2.2}, "heat_carriers_along_the_worst_direction": {"median_speed_km_per_s": 0.93, "median_lifetime_ps": 11, "percent_of_heat_capacity_that_carries_half_the_heat": 0.63}, "frequency_below_which_heat_is_carried_cm-1": {"50%": 36, "90%": 649}, "percent_of_heat_by_frequency_cm-1": {"0 to 100": 68, "100 to 200": 5, "200 to 300": 6, "300 to 400": 8, "400 to 500": 1, "500 to 600": 0, "600 to 700": 7, "700 to 800": 5}, "percent_of_heat_by_branch": {"1": 19, "2": 15, "3": 16, "4": 4, "5": 5, "6": 3, "7 to 90": 38}, "modes_that_carry_the_most_heat": [{"branch": 3, "at": "q = (1/7, 0, 0)", "equivalent_wavevectors": 2, "frequency_cm-1": 24, "speed_km_per_s": 3.0, "lifetime_ps": 38, "percent_of_heat": 3.6}, {"branch": 1, "at": "q = (0, 1/7, 1/5)", "equivalent_wavevectors": 4, "frequency_cm-1": 13, "speed_km_per_s": 2.0, "lifetime_ps": 26, "percent_of_heat": 1.9}, {"branch": 3, "at": "q = (1/7, 1/7, −1/5)", "equivalent_wavevectors": 4, "frequency_cm-1": 30, "speed_km_per_s": 2.7, "lifetime_ps": 16, "percent_of_heat": 1.8}, {"branch": 3, "at": "q = (0, 1/7, 0)", "equivalent_wavevectors": 2, "frequency_cm-1": 19, "speed_km_per_s": 2.2, "lifetime_ps": 24, "percent_of_heat": 1.4}, {"branch": 3, "at": "q = (1/7, 1/7, 0)", "equivalent_wavevectors": 4, "frequency_cm-1": 30, "speed_km_per_s": 2.5, "lifetime_ps": 12, "percent_of_heat": 1.4}, {"branch": 2, "at": "q = (0, 0, 1/5)", "equivalent_wavevectors": 2, "frequency_cm-1": 10, "speed_km_per_s": 1.7, "lifetime_ps": 50, "percent_of_heat": 1.3}, {"branch": 2, "at": "q = (1/7, 1/7, 0)", "equivalent_wavevectors": 4, "frequency_cm-1": 19, "speed_km_per_s": 1.8, "lifetime_ps": 22, "percent_of_heat": 1.3}, {"branch": 2, "at": "q = (0, 1/7, 1/5)", "equivalent_wavevectors": 4, "frequency_cm-1": 15, "speed_km_per_s": 2.1, "lifetime_ps": 14, "percent_of_heat": 1.2}], "heat_capacity_weighted_anharmonic_linewidth_percent_of_frequency": 2.8, "cubic_forces_at_classical_thermal_displacements_percent_of_harmonic": 13, "four_phonon_percent_of_heat_carrying_phonons_scattering": 15, "tunnelling_percent_of_conductivity": 13}, "ground_state": {"method": "r²SCAN+rVV10", "program": "dft", "energy_above_hull_meV_per_atom": 0, "magnetic_order": "none"}, "notes_on_the_results": {"notes": ["The conductivity would be 18% higher without four-phonon scattering, and 1% lower in the relaxation-time approximation.", "Our own correction for the longest sound waves, which phono3py's mesh samples poorly, gives 9% of the conductivity.", "The grains' walls are taken to scatter every phonon. The conductivity in grains includes 0.22 W/(m K) of tunnelling, which was calculated again with the walls' scattering added to the modes' widths. The values by axis within one grain include tunnelling.", "Tunnelling isn't calculated again for the mean values without four-phonon scattering and with one isotope of each element, but is held at 0.22 W/(m K).", "By the fitted force constants, the lowest optical mode at Γ is 36 cm⁻¹, moving the atoms mostly along a, with 74% of its kinetic energy on Re (50% on Re2 and 24% on Re1) and 16% on O; and the lowest mode of the waves that double the cell, at q = (0, 0, 1/2), is 18 cm⁻¹, with 74% of its kinetic energy on Re (47% on Re2 and 27% on Re1) and 19% on O. Under 40 cm⁻¹ the fit can be off by tens of cm⁻¹, and can hide a weak instability. A mode can be low because its atoms are heavy, so these shares needn't show which atom is held most loosely.", "A separate calculation of its harmonic spectrum, by frozen waves, found no imaginary mode at its own wavevectors."]}, "run_times": {"this_property": ["Drawing of randomly displaced supercells: 3 s on 4 vCPUs (AMD EPYC).", "r²SCAN+rVV10 single point, 74 runs: from 6 s (90 atoms, 2 k-points) to 39 s (150 atoms, 6 k-points) on 16 vCPUs (AMD EPYC), summing to 20 min.", "r²SCAN DFPT permittivity and Born charges with their ground state (30 atoms, 24 k-points, further k-points of its own for the field's response): 20 s on 16 vCPUs (AMD EPYC).", "phono3py and FourPhonon, phonon Boltzmann transport with three-phonon scattering and randomly sampled four-phonon processes, after a fit of force constants to given forces (30 atoms, 245 three-phonon q-points): 11 min on 16 vCPUs (AMD EPYC).", "Together these used 8.3 vCPU-hours."]}}